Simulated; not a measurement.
{"formula": "Ca6Co3ScO12", "space_group": "C2", "property": "dielectric response", "method": {"name": "r²SCAN+U (U = 2.3 eV on Co) finite displacements for the vibrations and the Born charges, by forces and Berry phases, and HSE06 perturbation theory for the electronic permittivity, at 0 K, in its magnetic order", "program": "dft", "known_error": "In our tests of this method on magnetic insulators in which HSE06 gave a value, most of them with a U, the electronic permittivity was typically 5% from the measured one (12 crystals, whose mean errors reached 10%), and the static one typically 7% (15, many measured at room temperature, whose mean errors reached 21%)."}, "notes": ["Perturbation theory here doesn't take r²SCAN with spin, so the electronic permittivity is HSE06's, on the same structure.", "The indices and the reflectance, at normal incidence, hold well below the gap and above the vibrations, and the polarisability is by Clausius and Mossotti's relation. A single permittivity is a mean over directions, and the single index and the reflectance follow from the mean electronic permittivity. The principal indices are listed lowest first, and the birefringence is their spread.", "Tensors have x along a and y in the plane of a and b, and a Born tensor is that of the atom at its site's listed position, with a row for each direction of the field. An element's sites are numbered in the structure's order.", "The listed frequencies are harmonic, at Γ and transverse, with each degenerate set given once. Stability away from Γ wasn't calculated.", "The remaining notes are on the crystal's structure and ground state.", "In our tests on oxides, the gap in r²SCAN with a U missed measured ones by 0.5 eV on average, and was about as often too wide as too narrow.", "r²SCAN+U can choose the wrong magnetic order, or give one to a crystal that really has none.", "With a U, an order of the d orbitals can distort a crystal far more than it really does."], "caution": "Some of these results are doubtful; see the notes after them.", "structure": {"cell": {"a": 8.721, "b": 9.086, "c": 6.317, "beta": 93.45}, "sites": [["Ca", "2a", 0, 0, 0], ["Ca", "2b", 0, 0.7608, 0.5], ["Ca", "4c", 0.1817, 0.4484, 0.6335], ["Ca", "4c", 0.1831, 0.3184, 0.1308], ["Co", "2a", 0, 0.6377, 0], ["Co", "4c", 0.2482, 0.6312, 0.2496], ["Sc", "2b", 0, 0.1312, 0.5], ["O", "4c", 0.0611, 0.2318, 0.7944], ["O", "4c", 0.0612, 0.5308, 0.2919], ["O", "4c", 0.1239, 0.7959, 0.1597], ["O", "4c", 0.1262, 0.9646, 0.6631], ["O", "4c", 0.2194, 0.5678, 0.9614], ["O", "4c", 0.2271, 0.1971, 0.4596]], "relaxed_in": "r²SCAN+U (U = 2.3 eV on Co)", "starting_structure": "a calculated one from the Materials Project"}, "values": {"static_permittivity": null, "electronic_permittivity": 4.37, "ionic_permittivity": null, "refractive_index": 2.09, "principal_refractive_indices": [1.997, 1.999, 2.265], "birefringence": 0.268, "reflectance_below_the_gap": 0.124, "electronic_polarisability_Å3_per_formula_unit": 31.5, "static_permittivity_tensor": null, "electronic_permittivity_tensor": [[4.74, 0, 0.54], [0, 3.99, 0], [0.54, 0, 4.38]], "born_charges_e": [{"site": "Ca1", "mean": 2.67, "tensor": [[2.96, 0, -0.31], [0, 2.82, 0], [-0.49, 0, 2.22]]}, {"site": "Ca2", "mean": 2.56, "tensor": [[2.59, 0, -0.16], [0, 2.46, 0], [-0.48, 0, 2.64]]}, {"site": "Ca3", "mean": 2.64, "tensor": [[2.27, -0.25, -0.24], [-0.33, 2.83, -0.27], [-0.12, -0.22, 2.82]]}, {"site": "Ca4", "mean": 2.53, "tensor": [[2.37, -0.22, -0.16], [0.12, 2.73, 0.29], [-0.02, 0.13, 2.49]]}, {"site": "Co1", "mean": 2.97, "tensor": [[3.91, 0, 1.26], [0, 1.89, 0], [1.43, 0, 3.1]]}, {"site": "Co2", "mean": 1.58, "tensor": [[1.78, 0.01, 0.44], [0.05, 1.33, -0.07], [0.25, -0.08, 1.61]]}, {"site": "Sc", "mean": 3.58, "tensor": [[4.72, 0, 1.73], [0, 2.36, 0], [1.76, 0, 3.66]]}, {"site": "O1", "mean": -2.17, "tensor": [[-2.66, 0.42, -0.06], [0.33, -1.81, -0.23], [-0.23, -0.27, -2.03]]}, {"site": "O2", "mean": -2.02, "tensor": [[-2.28, -0.35, -0.01], [-0.3, -1.8, 0.26], [0.04, 0.36, -1.97]]}, {"site": "O3", "mean": -2.08, "tensor": [[-1.91, 0.15, -0.37], [0.05, -2.44, -0.12], [-0.5, -0.12, -1.88]]}, {"site": "O4", "mean": -2.16, "tensor": [[-2.18, -0.32, -0.54], [-0.24, -2.37, -0.01], [-0.47, -0.19, -1.92]]}, {"site": "O5", "mean": -2.06, "tensor": [[-2.24, 0.2, -0.02], [0.3, -1.58, -0.32], [0.11, -0.3, -2.36]]}, {"site": "O6", "mean": -2.16, "tensor": [[-2.25, 0.03, -0.3], [-0.15, -1.65, 0.37], [-0.17, 0.35, -2.58]]}], "infrared_active_frequencies_cm-1": [17, 156, 171, 177, 183, 188, 188, 189, 193, 194, 197, 201, 203, 213, 221, 229, 231, 234, 235, 250, 251, 251, 254, 263, 271, 282, 284, 295, 296, 302, 311, 323, 350, 355, 355, 373, 384, 398, 399, 412, 413, 420, 425, 434, 439, 442, 470, 470, 475, 515, 532, 537, 539, 544, 545, 549, 577, 580, 584, 585, 595, 619, 653], "permittivity_that_each_adds": null, "other_optical_frequencies_cm-1": [], "highest_polar_longitudinal_frequency_cm-1": 678}, "ground_state": {"method": "r²SCAN+U", "program": "dft", "energy_above_hull_meV_per_atom": 17, "magnetic_order": "antiferromagnetic", "kind_of_order_is_decided_in_this_method": false}, "notes_on_the_results": {"notes": ["The static permittivity is too unsure to count as a result. A polar vibration, at 17 cm⁻¹, is too near zero to tell whether the crystal would distort, since for such a vibration a real frequency under 25 cm⁻¹ can't be told from an imaginary one. As calculated, the static permittivity would be 13.2 along b, and from 15.6 to 272 in the plane of a and c, with a mean of 100. The polar vibrations' mean frequency, weighted by what each adds and taken over inverse squares, is only roughly 17 cm⁻¹.", "The lowest optical vibration's kinetic energy is 47% Co, 29% O and 23% Ca, and the highest one's 99% O.", "In this method a strain lowers the structure's energy, so it is mechanically unstable, and these values are for it undistorted.", "A comparison in PBEsol, with a U of 3.32 eV on Co, on the crystal relaxed again, gave no result. One of its runs stopped before its end. That relaxation, and any run in PBEsol with phonons or Berry phases, count in this record's times, but not in its values.", "The remaining notes are on the crystal's structure and ground state.", "The crystal's relaxation began in space group R32 with 22 atoms in the primitive cell, and didn't keep that symmetry."]}, "run_times": {"this_property": ["r²SCAN+U finite-difference Γ-point phonons with their ground state (44 atoms, 36 k-points, spin-polarised): 4.1 h on 16 vCPUs (Intel Xeon).", "r²SCAN+U single point with Berry-phase polarisation, 67 runs (44 atoms, 80 k-points, spin-polarised): 77 s to 10 min each on 16 vCPUs, summing to 5.2 h.", "HSE06 single point (44 atoms, 12 k-points, spin-polarised): 41 min on 16 vCPUs (Intel Xeon).", "HSE06 DFPT permittivity and Born charges with their ground state (44 atoms, 12 k-points, further k-points of its own for the field's response, spin-polarised): 24 min on 32 vCPUs (Intel Xeon).", "PBEsol+U single point, 3 runs (44 atoms, spin-polarised): from 29 s (24 k-points) to 84 s (72 k-points) on 16 vCPUs (AMD EPYC), summing to 2.5 min.", "PBEsol+U search for the lowest filling of the orbitals (44 atoms, 6 k-points, spin-polarised, light settings): 6.2 min on 4 vCPUs (AMD EPYC).", "PBEsol+U relaxation (44 atoms, 24 k-points, spin-polarised, 6 steps): 72 s on 16 vCPUs (AMD EPYC).", "PBEsol+U single point with band energies, 2 runs (44 atoms, 72 k-points, spin-polarised): 98 s (bands at 20 k-points) and 3.0 min (bands at 56 k-points) on 16 vCPUs (AMD EPYC).", "PBEsol+U DFPT Γ-point phonons, permittivity and Born charges with their ground state, unfinished (44 atoms, 54 k-points, spin-polarised): 3.0 h on 16 vCPUs (Intel Xeon).", "Together these used 223 vCPU-hours."]}}